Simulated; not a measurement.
{"formula": "CdZn2O3", "space_group": "Cc", "property": "Seebeck coefficient against doping and temperature", "of": {"carriers": "electrons"}, "method": {"name": "Boltzmann equation at a constant relaxation time, on r²SCAN's bands with spin–orbit coupling", "program": "The DFT code and BoltzTraP2 26.3.1", "known_error": "In our tests on 18 doped crystals with gaps under 1 eV in r²SCAN, it missed 76 measured coefficients by 24 μV/K in the median, and nine in ten by under 100."}, "notes": ["BoltzTraP2 interpolated the bands from 291 k-points that symmetry leaves distinct, and misses further points near the edges by about 1 meV.", "The undoped values hang on the gap, and the coefficient above all on the assumption that electrons and holes have the same relaxation time. At 300 K they hold only for a perfect crystal, since a real one's defects can outnumber so few carriers. At 300 K the coefficient can be tens of μV/K off, since the sums count no state over 18 kT from the Fermi level.", "Each mass is that of one parabolic band with as many electrons and the same conductivity or Seebeck coefficient. Those are of the electrons alone, and count the undoped crystal's own among them.", "The values without an axis are for grains of all orientations side by side. In so low a symmetry the axes are the conductivity's principal ones, which are found anew at each doping and temperature.", "While one sign of carrier conducts, the coefficient depends on how the relaxation time changes with energy, and not on its length. The second set of values has scattering in proportion to the density of states, which in doped crystals missed measurements by more, nearly always falling short, and sometimes had the wrong sign.", "The highest power factor is sought among the dopings of 10¹⁷ to 10²¹ per cm³ that give the coefficient the carriers' own sign, and leave the Fermi level within 0.5 eV of the gap.", "Doping only moves the Fermi level in the static crystal's bands, which is crude at 10²¹ per cm³. Phonon drag and polarons are left out, and whether the crystal can be so doped or so heated isn't calculated.", "The remaining notes are on the crystal's structure and ground state.", "The gap of an oxide of Zn, Cd, In or tetravalent Sn in r²SCAN is often half the real one."], "caution": "Some of these results are doubtful; see the notes after them.", "structure": {"cell": {"a": 5.761, "b": 10.081, "c": 5.713, "beta": 108.58}, "sites": [["Cd", "4a", 0, 0.0876, 0], ["Zn", "4a", 0.0004, 0.4176, 0.0068], ["Zn", "4a", 0.0017, 0.2558, 0.508], ["O", "4a", 0.0987, 0.4189, 0.3716], ["O", "4a", 0.1405, 0.2671, 0.8741], ["O", "4a", 0.1429, 0.0986, 0.403]], "relaxed_in": "r²SCAN", "starting_structure": "a calculated one from the Alexandria database"}, "values": {"net_doping_per_cm3": [1e+18, 1e+19, 1e+20, 1e+21], "seebeck_coefficient_microvolt_per_K": {"300 K": [-232, -85, -27, null], "600 K": [-323, -153, -54, null], "900 K": [-249, -200, -80, null]}, "seebeck_coefficient_with_scattering_by_density_of_states_microvolt_per_K": {"300 K": [-176, -43, -6, null], "600 K": [-260, -93, -14, null], "900 K": [-238, -134, -26, null]}, "seebeck_coefficient_by_axis_microvolt_per_K": {"best conducting": {"300 K": [-232, -85, -27, null], "600 K": [-322, -153, -54, null], "900 K": [-245, -200, -80, null]}, "second": {"300 K": [-232, -85, -27, null], "600 K": [-323, -154, -54, null], "900 K": [-251, -201, -80, null]}, "third": {"300 K": [-233, -85, -27, null], "600 K": [-324, -154, -54, null], "900 K": [-252, -201, -81, null]}}, "conductivity_over_relaxation_time_1e18_per_ohm_m_s": {"300 K": [0.2, 1.7, 11, null], "600 K": [0.18, 1.6, 11, null], "900 K": [0.42, 1.5, 10, null]}, "conductivity_over_relaxation_time_by_axis_1e18_per_ohm_m_s": {"best conducting": {"300 K": [0.21, 1.8, 11, null], "600 K": [0.18, 1.6, 11, null], "900 K": [0.43, 1.5, 11, null]}, "second": {"300 K": [0.2, 1.7, 11, null], "600 K": [0.18, 1.6, 11, null], "900 K": [0.42, 1.5, 10, null]}, "third": {"300 K": [0.19, 1.7, 11, null], "600 K": [0.17, 1.5, 10, null], "900 K": [0.41, 1.4, 10, null]}}, "undoped_seebeck_coefficient_microvolt_per_K": {"300 K": -802, "600 K": -367, "900 K": -234}, "undoped_seebeck_coefficient_with_scattering_by_density_of_states_microvolt_per_K": {"300 K": -888, "600 K": -411, "900 K": -257}, "undoped_seebeck_coefficient_by_axis_microvolt_per_K": {"best conducting": {"300 K": -770, "600 K": -358, "900 K": -228}, "second": {"300 K": -813, "600 K": -370, "900 K": -236}, "third": {"300 K": -826, "600 K": -373, "900 K": -238}}, "undoped_conductivity_over_relaxation_time_1e18_per_ohm_m_s": {"300 K": 4.7e-05, "600 K": 0.032, "900 K": 0.35}, "undoped_conductivity_over_relaxation_time_by_axis_1e18_per_ohm_m_s": {"best conducting": {"300 K": 4.9e-05, "600 K": 0.033, "900 K": 0.36}, "second": {"300 K": 4.7e-05, "600 K": 0.032, "900 K": 0.35}, "third": {"300 K": 4.5e-05, "600 K": 0.031, "900 K": 0.34}}, "undoped_carriers_of_each_sign_per_cm3": {"300 K": 210000000000000.0, "600 K": 1.7e+17, "900 K": 2.1e+18}, "fermi_level_above_the_conduction_band_bottom_eV": {"300 K": [0.0, 0.12, 0.42, null], "600 K": [-0.06, 0.09, 0.41, null], "900 K": [-0.07, 0.05, 0.39, null]}, "conductivity_mass_in_electron_masses": {"300 K": [0.14, 0.17, 0.26, null], "600 K": [0.16, 0.18, 0.26, null], "900 K": [0.19, 0.2, 0.27, null]}, "seebeck_mass_in_electron_masses": {"300 K": [0.13, 0.14, 0.19, null], "600 K": [0.14, 0.15, 0.2, null], "900 K": [0.15, 0.16, 0.2, null]}, "highest_power_factor_over_relaxation_time_1e10_W_per_m_K2_s": {"300 K": 1.3, "600 K": 3.8, "900 K": 7.1}, "doping_at_that_power_factor_per_cm3": {"300 K": 4e+18, "600 K": 1e+19, "900 K": 4e+19}, "seebeck_coefficient_at_that_power_factor_microvolt_per_K": {"300 K": -132, "600 K": -130, "900 K": -120}, "gap_of_these_bands_eV": 0.55}, "ground_state": {"method": "r²SCAN", "program": "dft", "energy_above_hull_meV_per_atom": 47, "magnetic_order": "none"}, "notes_on_the_results": {"notes": ["The undoped crystal's own electrons and holes change the coefficient by 10 μV/K or more up to 10¹⁸ per cm³ at 900 K, and the second set's often at heavier doping and lower temperature too. Those values hang on the gap, and on giving electrons and holes the same relaxation time. r²SCAN usually makes a gap too narrow. HSE06 gives these bands a gap of 1.72 eV.", "The bands have a gap of 0.55 eV, against a gap of 0.57 eV without spin–orbit coupling.", "Within 0.3 eV of their bottom, the conduction bands have minima at Γ (one valley).", "A null Seebeck coefficient at one doping is where the Fermi level would lie over 0.5 eV beyond the gap, which wasn't calculated."]}, "run_times": {"this_property": ["r²SCAN+SOC single point with band energies, 4 runs (12 atoms, 5×5×5 k-mesh): from 23 s (bands at 5 k-points) to 53 s (bands at 186 k-points) on 16 vCPUs (AMD EPYC), summing to 2.3 min.", "BoltzTraP2, band interpolation and Boltzmann transport (12 atoms, 16 bands, 291 irreducible k-points): 52 s on 4 vCPUs (AMD EPYC).", "BoltzTraP2, band interpolation and search for valleys (12 atoms, 16 bands, 291 irreducible k-points): 35 s on 4 vCPUs (AMD EPYC).", "Together these used 43 vCPU-minutes."]}}